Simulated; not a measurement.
{"formula": "Ag2ZnF5", "space_group": "Cmcm", "property": "orbital make-up of the electronic states", "method": {"name": "r²SCAN, with Löwdin's projections of the states", "program": "our DFT code", "known_error": "In our tests on 61 crystals, our DFT code and VASP agreed within 0.05 eV on a centre and 1 point on a share nine times in ten, but another choice of orbitals often changes a share by 10 to 60% of itself, and typically moves a centre by 0.1 eV, or by 0.3 for an early metal's d and 0.7 for a metal's p."}, "notes": ["Our DFT code projects the states on free atoms' orbitals, made orthogonal by Löwdin's method, and our own script averages over energy, so counts and shares are approximate.", "A shell's centre is the mean energy of the middle 80% of its filled states, over all its element's atoms, and its marks are the means around their 10% and 90% points. Its count includes its share of the bonds, so a formally empty shell has one too.", "What a shell has below the lowest energy that is counted, as in the 2s bands of N, O and F, is left out, so its count can be short.", "In our tests against measurement (in arXiv:1505.05245 and arXiv:2007.11150), r²SCAN put the d states of Zn and Cd 1.6 to 3.2 eV too high.", "Energies are from the Fermi level, and states are counted down to −12 eV, or −17 for Zn 3d. A shell may have gaps between its marks, so its centre is a mean and needn't be a level. Weight in a distant band can pull a mark far out, and the centre too.", "Densities of states are of both spins, and are converged to about 5%, except beside narrow peaks and in dips. Those at the Fermi level are averaged over about 0.1 eV, so beside a steep edge they take in its tail.", "The rest of the states lies in shells that aren't named, such as most elements' outer s, or in no orbital, as between the atoms. Most metals' empty p shells aren't projected on, so their neighbours' counts and shares take in part of that weight.", "The remaining notes are on the crystal's structure and ground state.", "Without a U, r²SCAN can turn an insulating oxide or halide with moments into a metal.", "r²SCAN can give a metal moments that are too large, or that the real one lacks, and can choose the wrong order."], "caution": "The crystal's structure or ground state is in some doubt; see the notes after the results.", "structure": {"cell": {"a": 4.317, "b": 10.899, "c": 10.53}, "sites": [["Ag", "8f", 0, 0.1466, 0.0831], ["Zn", "4c", 0, 0.8118, 0.25], ["F", "4c", 0, 0.2785, 0.25], ["F", "8f", 0, 0.0706, 0.6136], ["F", "8f", 0, 0.3227, 0.6101]], "relaxed_in": "r²SCAN", "starting_structure": "a calculated one from the Alexandria database"}, "values": {"filled_shells": {"Ag 4d": {"electrons_per_atom": 9.6, "centre_eV": -2.01, "lower_mark_eV": -4.6, "upper_mark_eV": -0.8}, "Zn 3d": {"electrons_per_atom": 9.9, "centre_eV": -4.49, "lower_mark_eV": -5.9, "upper_mark_eV": -2.5}, "F 2p": {"electrons_per_atom": 5.7, "centre_eV": -4.03, "lower_mark_eV": -5.9, "upper_mark_eV": -1.6}}, "states_at_the_fermi_level_per_eV_per_atom": 0.23, "mean_states_per_eV_per_atom_in_ranges_from_the_fermi_level": {"−1.5 to 0 eV": 0.75, "−0.3 to 0 eV": 0.21, "0 to 0.3 eV": 0.39, "0 to 1.5 eV": 0.083}, "shares_at_the_fermi_level_percent": {"Ag 4d": 66, "F 2p": 31, "Zn 3d": 1, "the rest": 2}, "states_at_the_fermi_level_per_eV_per_atom_of_its_element": {"Ag 4d": 0.6, "Zn 3d": 0.017, "F 2p": 0.11}}, "ground_state": {"method": "r²SCAN", "program": "our DFT code", "energy_above_hull_meV_per_atom": 74, "magnetic_order": "antiferromagnetic", "kind_of_order_is_decided_in_this_method": false}, "notes_on_the_results": {"notes": ["Within 1.5 eV of the Fermi level the density of states, per eV and atom and averaged over about 0.1 eV, is highest (1.60) at −1.45 eV. It stays above half of that from −2.48 to −0.78 eV, which reaches beyond those 1.5 eV. Within 1.5 eV of the Fermi level it is lowest (0.000) at +1.30 eV.", "The remaining notes are on the crystal's structure and ground state.", "Another structure of this formula, one from Alexandria in space group Cc, lies 36 meV per atom below the crystal.", "The magnetic order is undecided, since the lowest states are too close to rank with confidence."]}, "run_times": {"this_property": ["Our DFT code, r²SCAN single point with density of states (16 atoms, 324 k-points, 1,792-point k-mesh for the density of states, spin-polarised): 2.9 min on 16 vCPUs (AMD EPYC)."]}}